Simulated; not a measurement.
{"formula": "CoSn2F6·6H2O", "space_group": "P-1", "property": "relaxed structure and formation energy", "method": {"name": "r²SCAN+U+rVV10 (U = 2.3 eV on Co)", "program": "dft", "known_error": "On molecular and organic crystals with hydrogen in our tests, none with a Hubbard U, it put 14 formation energies 0.1 eV per atom below their measured enthalpies, and made volumes 5% too small, on average. Its competing phases and elements may have used any of our builds. Put on one zero, their energies agreed within 0.13 meV per atom in nine of ten, but about one magnetic run in fifty ended in another state."}, "notes": ["The values with spin–orbit coupling rest on a further run, with no atom moved and the spins started along c. All the others leave it out.", "The hull is built from a list of measured and predicted phases of these elements, in the same method. Most of those were relaxed by a learned potential and then loosely by DFT, which in a few left the potential's cell as it was.", "The energies of the metals with a U, and of O₂, F₂ and Cl₂, each have a shift that is fitted to measured formation enthalpies.", "In our tests on fluorides of Cr and Co, the method favoured the metal's higher valence by about 0.2 eV per metal atom, which bears on the energy above the hull.", "The formation energy leaves out zero-point energy, which matters with so much hydrogen.", "A label such as O1 counts that element's sites, in the structure's order.", "Our list of phases has no other structure of this formula, so none was compared.", "In our tests on oxides, the gap in r²SCAN with a U missed measured ones by 0.5 eV on average, and was about as often too wide as too narrow.", "r²SCAN+U+rVV10 can choose the wrong magnetic order, or give one to a crystal that really has none."], "caution": "Some of these results are doubtful; see the notes after them.", "values": {"formation_energy_eV_per_atom": -1.532, "energy_above_hull_meV_per_atom": 0, "band_gap_eV": 3.94, "gap_is_direct": false, "least_direct_gap_eV": 3.96, "density_g_per_cm3": 3.02, "volume_Å3_per_atom": 10.57, "magnetic_order": "ferromagnetic", "kind_of_order_is_decided_in_this_method": false, "net_moment_μB_per_formula_unit": 3.0, "formation_energy_with_spin_orbit_eV_per_atom": -1.53, "band_gap_with_spin_orbit_eV": 3.94, "dimensions_of_bonding": 0, "is_polar": false, "nearest_neighbours_Å": {"O–H": 0.98, "H–F": 1.62, "Co–O": 2.05, "Sn–F": 2.07}, "neighbours": {"Co": "6 O (2 at 2.05, 2 at 2.09 and 2 at 2.15 Å) [CoO₆ octahedron]", "Sn": "3 F (1 at 2.07, 1 at 2.09 and 1 at 2.10 Å) [SnF₃ trigonal pyramid]", "O1, O2 and O3": "2 H at 0.98 to 0.99 Å (105 to 108° apart) and 1 Co at 2.05 to 2.15 Å", "H1, H2, H3, H4, H5 and H6": "1 O at 0.98 to 0.99 Å, facing 1 F at 1.62 to 1.71 Å (O–H···F 170 to 177°)", "F1, F2 and F3": "2 H at 1.62 to 1.71 Å (bonded to other atoms) and 1 Sn at 2.07 to 2.10 Å"}, "lowest_mixture_of_other_formulas": [{"formula": "CoF2·4H2O", "space_group": "Pca2_1", "share_of_atoms": 0.556, "formation_energy_eV_per_atom": -1.352, "structure_is_by_analogy": true}, {"formula": "H2O", "space_group": "R-3", "share_of_atoms": 0.222, "formation_energy_eV_per_atom": -1.085, "structure_is_from": "the Materials Project"}, {"formula": "SnF2", "space_group": "Pbcn", "share_of_atoms": 0.222, "formation_energy_eV_per_atom": -2.426, "structure_is_from": "our own calculations"}], "energy_above_that_mixture_meV_per_atom": -1}, "measured": ["Measured at an unlisted temperature: a = 6.759 Å, b = 7.030 Å, c = 7.059 Å, α = 77.48°, β = 71.93° and γ = 79.40° (Comptes Rendus Hebdomadaires des Seances de l'Academie des Sciences, Serie C, Sciences Chimiques 290, 105, 1980; COD 1542060). The relaxed volume is 7.6% smaller. In the measured cell, the relaxed fractional coordinates put every atom but H within 0.22 Å of its measured place, and every H within 0.32 Å. A measured place of H is often rough, above all where it was found with X-rays, which hardly see H and put it too near the atom that it is bonded to.", "Measured: volume 11.44 Å³/atom (diffraction)."], "structure": {"cell": {"a": 6.546, "b": 6.963, "c": 6.879, "alpha": 77.11, "beta": 69.8, "gamma": 80.04}, "sites": [["Co", "1a", 0, 0, 0], ["Sn", "2i", 0.3455, 0.3783, 0.3271], ["O", "2i", 0.1724, 0.2444, 0.8397], ["O", "2i", 0.2026, 0.8304, 0.7645], ["O", "2i", 0.2122, 0.8882, 0.1685], ["H", "2i", 0.0824, 0.367, 0.8054], ["H", "2i", 0.1158, 0.7427, 0.7387], ["H", "2i", 0.2468, 0.9275, 0.633], ["H", "2i", 0.2665, 0.2775, 0.9091], ["H", "2i", 0.2476, 0.9657, 0.2535], ["H", "2i", 0.3498, 0.8209, 0.0883], ["F", "2i", 0.0346, 0.4188, 0.292], ["F", "2i", 0.3015, 0.0806, 0.4096], ["F", "2i", 0.4346, 0.3174, 0.023]], "relaxed_in": "r²SCAN+U+rVV10 (U = 2.3 eV on Co)", "before_relaxation": {"source": "a measured one from the Crystallography Open Database", "space_group": "P-1", "cell": {"a": 6.759, "b": 7.03, "c": 7.059, "alpha": 77.48, "beta": 71.93, "gamma": 79.4}, "sites": [["Co", "1a", 0, 0, 0], ["Sn", "2i", 0.335, 0.3664, 0.3255], ["O", "2i", 0.163, 0.2391, 0.8504], ["O", "2i", 0.1731, 0.8457, 0.7624], ["O", "2i", 0.2209, 0.8798, 0.1548], ["H", "2i", 0.054, 0.36, 0.85], ["H", "2i", 0.12, 0.74, 0.72], ["H", "2i", 0.255, 0.92, 0.635], ["H", "2i", 0.26, 0.26, 0.925], ["H", "2i", 0.26, 0.98, 0.215], ["H", "2i", 0.352, 0.789, 0.12], ["F", "2i", 0.0395, 0.4254, 0.2888], ["F", "2i", 0.2809, 0.0791, 0.4069], ["F", "2i", 0.4239, 0.31, 0.0355]]}}, "notes_on_the_results": {"notes": ["DFT reaches this structure both by itself and after a learned potential has taken the relaxation's first steps. No distortion of lower symmetry was looked for, except any that an order of spins or orbitals brings, so the crystal may be unstable against one.", "Another state ties with parallel spins, which are shown by convention.", "The lowest orders that were compared lie within 1 meV per magnetic atom of each other, so in this method the crystal would order only below about 10 K, if at all, unless other pairs of spins couple more strongly.", "Its volume ends 8% smaller than in the measured structure from which it began. The calculation leaves out thermal and zero-point expansion.", "The strongest bonds, judged by their lengths, form separate CoO₆H₁₂ and SnF₃ groups, and the shortest contact between those is H–F at 1.62 Å. Between atoms other than H it is O–F at 2.59 Å.", "The formation energy is relative to Co's fitted energy, grey Sn, O₂'s fitted energy, H₂ molecules and F₂'s fitted energy.", "The SnF₂ in the mixture lies 5 meV per atom below a measured form, which is in space group C2/c (COD 1523455).", "The magnetic order is undecided, since the lowest states are too close to rank with confidence.", "Occupations of the d shells' natural orbitals, out of 1 for each spin, with U = 2.3 eV on Co: Co, majority 1.00 × 5 and minority 1.00 × 2, 0.11, 0.10, 0.02.", "The electrons with a U may settle in several states, and this is the lowest that a search found in this cell.", "The band gap is indirect, from a point near k = (0.35, 0.35, −0.21) to Γ. Both edges of the gap belong to the minority spin. The least direct gap within one spin lies at a point near k = (0.35, 0.34, −0.2). Here k is in the reciprocal axes of the conventional cell."]}, "run_times": {"relaxation_and_ground_state": ["The learned potential PET-OMat, first guess at the structure, which DFT may not use (27 atoms): 14 s on 4 vCPUs (AMD EPYC).", "r²SCAN+U+rVV10 single point, 19 runs: from 6 s (27 atoms, 3×3×3 k-mesh, light settings) to 31 s (54 atoms, 12 k-points, spin-polarised, light settings) on 16 vCPUs (Intel Xeon), summing to 4.7 min.", "r²SCAN+U+rVV10 search for the lowest filling of the orbitals, 3 runs (27 atoms, spin-polarised, light settings): from 50 s (12 k-points) to 7.1 min (8 k-points) on 4 vCPUs (Intel Xeon), summing to 10 min.", "r²SCAN+U+rVV10 relaxation, 5 runs (spin-polarised): from 29 s (27 atoms, 36 k-points, 10 steps) to 94 s (54 atoms, 90 k-points, 2 steps) on 16 vCPUs, summing to 4.2 min.", "r²SCAN+U+rVV10 single point with band energies, 4 runs (27 atoms, spin-polarised): from 11 s (3×3×3 k-mesh, bands at 19 k-points) to 47 s (180 k-points, bands at 156 k-points) on 16 vCPUs (Intel Xeon), summing to 2.5 min.", "r²SCAN+U+rVV10+SOC single point with band energies (27 atoms, 3×3×3 k-mesh, bands at 19 k-points): 65 s on 16 vCPUs (Intel Xeon).", "Together these used 4.0 vCPU-hours."]}}